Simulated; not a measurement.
{"formula": "Rb2Ni(SO4)2·6H2O", "space_group": "P2_1/c", "property": "band gap and magnetic moments under pressure", "method": {"name": "r²SCAN+U (U = 2.4 eV on Ni), from cells of slightly less and more volume with the shape and atoms relaxed, at 0 K", "program": "dft", "known_error": "In our tests of r²SCAN on nine mostly stiff crystals without moments, the gap's dE/d ln V was on average 1.0 eV from the measured one and its dE/dP 7 meV per GPa, though a soft crystal's error per GPa can be many times that, and those tests say nothing of a magnet's slopes."}, "notes": ["The remaining notes are on the crystal's structure and ground state.", "In our tests on oxides of divalent Mn or Ni, the gap in r²SCAN with a U was mostly too narrow, by up to 1.8 eV.", "r²SCAN+U can choose the wrong magnetic order, or give one to a crystal that really has none."], "caution": "The crystal's structure or ground state is in some doubt; see the notes after the results.", "structure": {"cell": {"a": 6.234, "b": 12.349, "c": 9.077, "beta": 105.95}, "sites": [["Rb", "4e", 0.3477, 0.1513, 0.633], ["Ni", "2a", 0, 0, 0], ["H", "4e", 0.009, 0.6856, 0.645], ["H", "4e", 0.0731, 0.596, 0.772], ["H", "4e", 0.0855, 0.1254, 0.244], ["H", "4e", 0.3159, 0.0922, 0.2129], ["H", "4e", 0.3202, 0.6423, 0.5262], ["H", "4e", 0.3389, 0.557, 0.4046], ["S", "4e", 0.2702, 0.6376, 0.0958], ["O", "4e", 0.0247, 0.1108, 0.8315], ["O", "4e", 0.0576, 0.6761, 0.1222], ["O", "4e", 0.16, 0.1125, 0.1636], ["O", "4e", 0.2252, 0.571, 0.9554], ["O", "4e", 0.2993, 0.5648, 0.5014], ["O", "4e", 0.3944, 0.5704, 0.2278], ["O", "4e", 0.4109, 0.732, 0.0827]], "relaxed_in": "r²SCAN+U (U = 2.4 eV on Ni)", "starting_structure": "a measured one from the Crystallography Open Database"}, "values": {"gap_slope_with_pressure_meV_per_GPa": 57.8, "gap_slope_with_log_volume_eV": -1.64, "least_direct_gap_slope_with_log_volume_eV": -3.77, "log_moment_slope_with_log_volume": -0.02, "hydrostatic_bulk_modulus_GPa": 28.3}, "ground_state": {"method": "r²SCAN+U", "program": "dft", "energy_above_hull_meV_per_atom": 0, "band_gap_eV": 4.98, "magnetic_order": "ferromagnetic", "kind_of_order_is_decided_in_this_method": false}, "notes_on_the_results": {"notes": ["With 2% less and more volume (steps of 0.02 in ln V), and the shape and atoms relaxed, in the same magnetic order, the pressure changes by +0.60 and −0.54 GPa, which is a bulk modulus of 28.3 GPa. Each 1% of volume changes a by 0.34%, b by 0.31% and c by 0.30%, and the angles too.", "The r²SCAN+U gap changes by +29 meV when squeezed and by −36 meV when stretched, so dE/d ln V is −1.64 eV and dE/dP is 57.8 meV per GPa.", "The least direct gap changes by +72 meV when squeezed and by −79 meV when stretched, so its dE/d ln V is −3.77 eV and its dE/dP is 133.4 meV per GPa.", "The integral of the spin density's size, which is 0.07 μB per atom, changes by +0.05% when squeezed and by −0.05% when stretched, so d ln m/d ln V is −0.02. The net moment doesn't change.", "The remaining notes are on the crystal's structure and ground state.", "The magnetic order is undecided, since the lowest states are too close to rank with confidence."]}, "run_times": {"this_property": ["r²SCAN+U relaxation in a fixed cell, 9 runs (62 atoms, 60 k-points, spin-polarised): from 72 s (3 steps) to 2.6 min (5 steps) on 16 vCPUs (AMD EPYC), summing to 18 min.", "r²SCAN+U single point with band energies, 3 runs (62 atoms, 60 k-points, bands at 40 k-points, spin-polarised): 54 to 73 s each on 16 vCPUs (AMD EPYC), summing to 3.2 min.", "Together these used 5.6 vCPU-hours."]}}